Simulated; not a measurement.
{"formula": "HfAu", "space_group": "P4/nmm", "property": "phonon-limited electrical resistivity", "method": {"name": "Harmonic phonons and their coupling to the electrons by linear response in PBEsol, with spin–orbit coupling, and then the Boltzmann equation, whose result our own script scales to the converged plasma energy", "program": "dft", "known_error": "In our tests on 16 heavy metals it gave 0.6 to 1.3 times the measured resistivities, and typically 0.85 times."}, "notes": ["The mesh of phonons stands for a supercell 12 Å wide. The electrons' smearing of 0.4 eV, with which the phonons were calculated, can hide a weak charge-density wave. For the sums over the Fermi surface, the phonons and their coupling were interpolated onto a much denser mesh.", "The resistivity that is given without an axis is the inverse of the conductivity's mean over directions, the mean free path is a mean too, and the plasma energy a root mean square.", "In our tests on 19 superconductors, which were without spin–orbit coupling, λ in PBEsol missed the value inferred from experiment by a factor of 1.4 on average.", "It's in PBEsol since the DFT code's linear response in r²SCAN doesn't take spin–orbit coupling."], "caution": "Some of these results are doubtful; see the notes after them.", "values": {"resistivity_300K_microohm_cm": 18, "resistivity_by_axis_300K_microohm_cm": {"a": 15, "c": 28}, "resistivity_rise_300K_percent_per_K": 0.35, "resistivity_77K_microohm_cm": 3.5, "resistivity_of_8nm_wire_along_best_of_three_axes_300K_microohm_cm": 29, "current_weighted_mean_free_path_300K_nm": 8.3, "drude_lifetime_300K_fs": 15, "electronic_thermal_conductivity_by_wiedemann_franz_300K_W_per_m_K": 41, "plasma_energy_eV": 4.3, "plasma_energy_by_axis_eV": {"a": 4.6, "c": 3.6}, "root_mean_square_fermi_speed_1e6_m_per_s": 0.5, "states_of_both_spins_at_fermi_level_per_eV_per_atom": 0.53, "electron_phonon_coupling_lambda": 0.26, "transport_electron_phonon_coupling": 0.3, "phonon_energy_below_which_half_of_the_transport_coupling_lies_meV": 11, "phonon_energy_below_which_half_of_the_resistivity_at_77K_lies_meV": 10}, "structure": {"origin_choice": 2, "cell": {"a": 3.491, "c": 6.33}, "sites": [["Hf", "2c", 0.25, 0.25, 0.1485], ["Au", "2c", 0.25, 0.25, 0.6278]], "relaxed_in": "r²SCAN", "starting_structure": "a calculated one from the Materials Project"}, "ground_state": {"method": "r²SCAN", "program": "dft", "energy_above_hull_meV_per_atom": 0, "magnetic_order": "none"}, "notes_on_the_results": {"notes": ["The values aren't for the structure given, but for the one to which it relaxes again in PBEsol without spin–orbit coupling, where its volume is 2.3% smaller.", "The density of states is averaged over much less than 0.1 eV, and a mean over that range differs from it.", "In μΩ cm, the resistivity is 1207 times the transport coupling, λ_tr, over the square of the plasma energy in eV, times 0.98 for how fully 300 K excites the phonons, and times 0.94 for the rest: the current favours the states that scatter least, and the bands change within kT of the Fermi level. The rise with temperature and the value at 77 K are by Ziman's formula, which at 77 K lay 10 to 80% above the full Boltzmann equation in our tests.", "The wire is a square one along a, the best of three directions at right angles, whose walls scatter every electron diffusely. Wires in other directions may differ: in our two tests on cubic metals, they gave up to 7% more in NiAl, and about twice as much in ReO₃.", "The mean free path isn't scaled to the converged plasma energy, and its convergence with the mesh for the Fermi surface wasn't checked. With an eighth of the points on the mesh for the Fermi surface, the resistivity comes out 1% higher, and the wire's differs by 6%. The full mesh's density of states is within 3% of the converged one. The phonons' own mesh wasn't refined. At q = (0, 0, 0.5), q = (0.5, 0, 0), q = (0.5, 0, 0.5) and q = (0.5, 0.5, 0) in the reciprocal axes of the cell that is given, where a distortion would double the primitive cell, the phonons are merely interpolated, so an instability there could be missed."]}, "run_times": {"this_property": ["PBEsol single point (4 atoms, 128 k-points): 5 s on 4 vCPUs (AMD EPYC).", "PBEsol relaxation, 2 runs (4 atoms): 11 s (486 k-points, 7 steps) and 28 s (2,744 k-points, 5 steps) on 4 vCPUs (AMD EPYC).", "PBEsol+SOC DFPT electron–phonon coupling with its ground state, Boltzmann resistivity and Eliashberg equations (4 atoms, 486 k-points, 18-point q-mesh, 9,216-point fine k- and q-mesh): 89 min on 60 vCPUs (Intel Xeon).", "Together these used 89 vCPU-hours."]}}